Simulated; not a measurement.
{"formula": "Cu2GaAlSe4", "space_group": "I-42m", "property": "point defect", "of": {"defect": "Al on Ga's site"}, "method": {"name": "HSE06 supercell at one k-point, with the atoms held where r²SCAN left them after a search in PBEsol, and corrected for its size", "program": "VASP 6.6.1, with our DFT code for the band gap and the permittivities, and pydefect 0.10.1 for the correction"}, "notes": ["Charges from +2 to −2 were calculated, in a supercell of 48 atoms whose images lie 10.4 Å apart. There, at one mean-value k-point, away from Γ, VASP relaxed 14 defect structures with PBEsol, and then, with r²SCAN, the best at each charge that the defect held. A relaxation stops, often at its first step in the second functional, once it is predicted to gain under 4 meV more in the first or 8 meV in the second, and that gain is counted. One that runs out of steps may have up to 50 meV left. The size correction (after Kumagai and Oba) uses a static permittivity of 9.9 to 10.7 by axis.", "VASP then ran HSE06 on one of the defect's structures and on the perfect cell, with the atoms held. Those are the states that were stable in r²SCAN or might become so, and the hybrid hasn't tested any other charge. The valence-band top is the perfect cell's highest level, moved by r²SCAN's step from its k-point to the true top, and the gap of 1.4 eV is HSE06's by our DFT code.", "An electron that might trap itself beside it wasn't sought. Only the nearest neighbours are listed, so longer bonds may be left out.", "The remaining notes are on the crystal's structure and ground state.", "r²SCAN puts Cu's and Ag's filled d levels too high, so such a compound's gap is typically 0.6 to 1.1 eV too narrow, and can close."], "values": {"host_band_gap_eV": 1.37, "stable_charges": [0], "transition_levels": []}, "structure": {"cell": {"a": 5.542, "c": 11.294}, "sites": [["Cu", "4d", 0, 0.5, 0.25], ["Ga", "2a", 0, 0, 0], ["Al", "2b", 0, 0, 0.5], ["Se", "8i", 0.2481, 0.2481, 0.3728]], "relaxed_in": "r²SCAN", "starting_structure": "a calculated one from the Alexandria database"}, "ground_state": {"method": "r²SCAN", "program": "our DFT code", "energy_above_hull_meV_per_atom": 13, "magnetic_order": "none"}, "notes_on_the_results": {"notes": ["The defect is neutral at every Fermi level, with no level found in the gap. No positive state was found to be stable in the gap. No negative state was found to be stable in the gap.", "Counting from the valence-band top, the study from r²SCAN's energies, in the same gap, has no level in the gap.", "At a charge of 0, it has 4 Se at 2.42 Å, where Ga had 4 Se at 2.44 Å.", "The remaining notes are on the crystal's structure and ground state.", "Another structure of this formula, one from the Materials Project in space group I-4, lies 12 meV per atom below the crystal."], "on_the_method": {"known_error": "This sort of defect wasn't checked systematically, but donors' levels deeper than 0.1 eV were 0.3 eV from measured ones on average, and anion vacancies' 0.5 eV."}}, "run_times": {"this_property": ["Our DFT code, r²SCAN single point (8 atoms, 75 k-points): 7 s on 4 vCPUs (AMD EPYC).", "Our DFT code, HSE06 single point with band energies (8 atoms, 5×5×5 k-mesh, bands at 1 k-point): 75 s on 16 vCPUs (AMD EPYC).", "Our DFT code, r²SCAN single point with band energies (8 atoms, 147 k-points, bands at 4 k-points): 8 s on 4 vCPUs (AMD EPYC).", "Our DFT code, r²SCAN DFPT Γ-point phonons, permittivity and Born charges with their ground state (8 atoms, 245 k-points, further k-points of its own for the field's response): 2.5 min on 16 vCPUs (Intel Xeon).", "pydefect, finite-size charge corrections, 12 runs: 2 to 4 s each on 4 vCPUs (AMD EPYC), summing to 28 s.", "Its runs, timed or not, include those on the perfect crystal, and the semilocal search for the defect's structures."]}}